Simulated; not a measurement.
{"formula": "RuAl14", "space_group": "P4_2/mnm", "property": "relaxed structure and formation energy", "method": {"name": "r²SCAN", "program": "dft", "known_error": "On alloys and other crystals with few anions or none in our tests, it missed measured formation enthalpies by 0.05 eV per atom and volumes by 1.5% on average. Its competing phases and elements may have used any of our builds. Put on one zero, their energies agreed within 0.13 meV per atom in nine of ten, but about one magnetic run in fifty ended in another state."}, "notes": ["A learned potential took the relaxation's first steps, and DFT finished it. No distortion of lower symmetry was looked for, except any that an order of spins or orbitals brings, so the crystal may be unstable against one.", "The hull is built from a list of measured and predicted phases of these elements, in the same method. Most of those were relaxed by a learned potential and then loosely by DFT, which in a few left the potential's cell as it was.", "In our tests the cohesive energies of 22 transition metals missed by 0.4 eV per atom on average, and a compound carries its elements' errors in proportion.", "The states at the Fermi level are averaged over about 0.1 eV.", "A label such as Al1 counts that element's sites, in the structure's order.", "The formation energy is relative to hcp Ru and fcc Al.", "Our list of phases has no other structure of this formula, so none was compared."], "structure": {"cell": {"a": 9.649, "c": 5.068}, "sites": [["Ru", "2a", 0, 0, 0], ["Al", "4f", 0.4039, 0.4039, 0], ["Al", "8i", 0.0693, 0.7391, 0], ["Al", "8i", 0.131, 0.4518, 0], ["Al", "8j", 0.1732, 0.1732, 0.2513]], "relaxed_in": "r²SCAN", "before_relaxation": {"source": "a calculated one from the Open Quantum Materials Database", "space_group": "P4_2/mnm", "cell": {"a": 9.74, "c": 5.138}, "sites": [["Ru", "2a", 0, 0, 0], ["Al", "4f", 0.4042, 0.4042, 0], ["Al", "8i", 0.0701, 0.7384, 0], ["Al", "8i", 0.1309, 0.4502, 0], ["Al", "8j", 0.1729, 0.1729, 0.2513]]}}, "values": {"formation_energy_eV_per_atom": -0.061, "energy_above_hull_meV_per_atom": 100, "cohesive_energy_eV_per_atom": 3.83, "band_gap_eV": 0.0, "states_at_fermi_level_per_eV_per_atom": 0.4, "unenhanced_sommerfeld_coefficient_mJ_per_K2_per_mol_of_atoms": 0.95, "density_g_per_cm3": 3.37, "volume_Å3_per_atom": 15.73, "magnetic_order": "none", "dimensions_of_bonding": 3, "is_polar": false, "nearest_neighbours_Å": {"Al–Al": 2.52, "Ru–Al": 2.6}, "neighbours": {"Ru": "12 Al (4 at 2.60, 4 at 2.68 and 4 at 2.85 Å) [icosahedron]", "Al1": "11 Al at 2.62 to 3.00 Å and 2 Ru at 2.85 Å", "Al2": "1 Ru at 2.60 Å and 11 Al at 2.61 to 3.00 Å [icosahedron]", "Al3": "14 Al at 2.67 to 3.17 Å", "Al4": "12 Al at 2.52 to 3.12 Å and 1 Ru at 2.68 Å"}, "lowest_mixture_of_other_formulas": [{"formula": "Al", "share_of_atoms": 0.533}, {"formula": "RuAl6", "space_group": "Cmcm", "share_of_atoms": 0.467, "formation_energy_eV_per_atom": -0.346, "structure_is_from": "the Materials Project"}], "energy_above_that_mixture_meV_per_atom": 100}, "notes_on_the_results": {"notes": ["No lower state came from starting with parallel or opposed spins."]}, "run_times": {"relaxation_and_ground_state": ["The learned potential PET-MAD, first guess at the structure, which DFT may not use (30 atoms): 12 s on 4 vCPUs (AMD EPYC).", "r²SCAN single point, 3 runs (30 atoms): from 15 s (72 k-points, light settings) to 27 s (24 k-points, spin-polarised) on 4 vCPUs (Intel Xeon), summing to 61 s.", "r²SCAN single point, 6 runs: from 6 s (30 atoms, 180 k-points) to 27 s (30 atoms, 72 k-points, spin-polarised, light settings) on 16 vCPUs, summing to 1.7 min.", "r²SCAN relaxation (30 atoms, 80 k-points, 5 steps): 8 s on 16 vCPUs (AMD EPYC).", "r²SCAN single point with band energies (30 atoms, 90 k-points, bands at 72 k-points): 10 s on 16 vCPUs (AMD EPYC).", "Together these used 36 vCPU-minutes."]}}